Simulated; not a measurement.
{"formula": "Ba3Bi2Sb4", "space_group": "C2/m", "property": "optical response and colour of a metal", "method": {"name": "r²SCAN+rVV10", "program": "dft", "known_error": "In our tests on 21 metals, its reflectance near 633 nm missed the measured one by 4 percentage points in the median, but by 19 to 28 in copper, TiN and AuAl₂, and in an earlier test by 38 in VN."}, "notes": ["The spectrum is that of independent particles, without local fields or spin–orbit coupling. The free electrons' damping isn't calculated, but taken as 0.1 eV. The transitions between bands are smeared by 0.1 eV, and their lifetimes, which would smooth peaks and dips, are left out.", "A reflectance is a flat surface's at normal incidence, and the colour is that of its mirror reflection in daylight. They and ε are means over polarisations. The film is free-standing and has that mean ε, and the sunlight is AM1.5G. The sphere is far smaller than the wavelength, and a value for a range is a mean over photon energy.", "The lowest plasmon is taken as the first energy at which ε₁ rises through zero with an ε₂ under 2, or under 5 if that zero is sharp. The strongest peak of energy loss can lie far higher. Over 8 eV ε₁ often grazes zero, so the plasmon can be many eV wide, and another zero could have counted. Its energy hasn't been tested against measurement."], "values": {"unscreened_plasma_energy_of_free_electrons_eV": 2.55, "least_unscreened_plasma_energy_over_polarisations_eV": 1.15, "polarisation_of_plasmon_and_onset": "in the direction in which the crystal conducts best", "lowest_plasmon_eV": 10.89, "interband_onset_eV": null, "reflectance_percent": {"450 nm": 47, "550 nm": 44, "633 nm": 44, "650 nm": 44}, "permittivity_at_633_nm": {"ε1": 3.7, "ε2": 13}, "interband_ε2": {"0.5 eV": 22, "0.75 eV": 36, "1 eV": 34, "1.25 eV": 24, "1.5 eV": 17, "2 eV": 13, "3 eV": 10, "5 eV": 7.0}, "colour_CIELAB": {"L*": 72, "a*": 2, "b*": -3, "C*": 3}, "sunlight_absorbed_by_an_opaque_piece_percent": 52, "daylight_through_a_10_nm_film_percent": 31, "width_of_hyperbolic_range_eV": 0.0, "absorption_of_a_small_sphere_in_water_um2_per_um3": {"400 to 700 nm": 14, "700 to 1350 nm": 5.5}, "mean_interband_ε2_from_800_to_2500_nm": 28}, "structure": {"cell": {"a": 13.274, "b": 5.131, "c": 10.178, "beta": 105.18}, "sites": [["Ba", "2a", 0, 0, 0], ["Ba", "4i", 0.3371, 0, 0.3311], ["Bi", "4i", 0.3707, 0, 0.7109], ["Sb", "4i", 0.0372, 0, 0.3764], ["Sb", "4i", 0.2929, 0, 0.9673]], "relaxed_in": "r²SCAN+rVV10", "starting_structure": "a calculated one from the Alexandria database"}, "ground_state": {"method": "r²SCAN+rVV10", "program": "dft", "energy_above_hull_meV_per_atom": 93, "magnetic_order": "none"}, "notes_on_the_results": {"notes": ["The free electrons' plasma energy is 2.55 eV (3.0 along b, 3.0 at 29° from c and 1.2 at 44° from a). The plasmon is given for light polarised in the direction in which the crystal conducts best. That polarisation's ε₁ first rises through zero at 0.41 eV, but with an ε₂ of 35 that is too damped to count as a plasmon. The lowest zero that is sharp, or has little loss, is the plasmon at 10.89 eV.", "Up to 8 eV, the mean ε₂ of the transitions between bands has a local peak of 35 at 0.8 eV. For light polarised in the direction in which the crystal conducts best, the ε₂ of the transitions between bands is already over 1 at 0.3 eV, the lowest energy that is looked at, so no onset is given. A clear window, in which it stays under 1 just above the plasmon, is looked for only where the plasmon lies under 5 eV.", "At 633 nm, by axis, ε is 0.19 + 15i along b, 0.20 + 18i at 27° from c and 11 + 6.0i at 42° from a. Depending on the polarisation, the reflectance runs from 32 to 52%, a contrast of 19 points by the unrounded values.", "The absorption of a small sphere of it in water has no strong, clear peak between 0.5 and 5 eV, but rises to 70 μm² per μm³ by 5 eV. The sphere's plasmon needs ε₁ near −3.5 and a small ε₂.", "From 2.54 eV to 5.32 eV, ε₁ is negative for one polarisation and positive for another, and that is the widest of several such stretches. But to count as hyperbolic it has to be larger in size than ε₂ in both, and no such range is 0.05 eV wide. Within that stretch it comes nearest at 4.12 eV, where ε is −3.9 + 7.5i at 29° from c and 3.7 + 7.1i at 44° from a."]}, "run_times": {"this_property": ["r²SCAN+rVV10 single point with independent-particle optics (9 atoms, 200 k-points, 100-point k-mesh for the optics, 165 bands, k·p interpolation between the k-points): 47 s on 16 vCPUs (AMD EPYC)."]}}